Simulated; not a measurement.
{"formula": "Tl2O", "space_group": "R-3m", "property": "relaxed structure and ground state", "method": {"name": "r²SCANh", "program": "dft", "in_general": "The crystal is relaxed with density functional theory in a plane-wave PAW code, using r²SCANh, a hybrid of r²SCAN with a tenth of exact exchange, with spin. DFT starts from a learned potential's guess (PET-MAD or PET-OMat) where that lies near the starting structure, and from the starting structure too where the guess goes far. A few collinear magnetic orders are tried wherever a moment survives, and the relaxation keeps the starting symmetry unless such an order lowers it. All this is at 0 K, for perfectly ordered crystals, without zero-point energy, spin–orbit coupling, a Hubbard U or long-range dispersion forces. Here r²SCAN relaxes each crystal first and searches its magnetic orders. r²SCANh then relaxes it again on a coarser k-mesh, and its energy is corrected to the usual mesh by the change that r²SCAN shows between the two. That leaves an error of about 2 meV per atom in an insulator, and up to 20 in a metal. Where both functionals give a crystal no moments and a gap of over 0.15 eV, and r²SCAN shows that the coarser mesh displaces its structure, that is corrected in the same way.", "caveats": ["Spin–orbit coupling, which is left out, may narrow this gap. In our tests on 202 insulators with thallium, pooled over methods from PBE and r²SCAN to hybrids and G₀W₀, it took 0.15 eV off the gap in the median, and up to 1.0."]}, "structure": {"cell": {"a": 3.528, "c": 39.317}, "sites": [["Tl", "6c", 0, 0, 0.1215], ["Tl", "6c", 0, 0, 0.2884], ["O", "6c", 0, 0, 0.4165]], "relaxed_in": "r²SCANh", "starting_structure": "a measured one from the Crystallography Open Database", "before_relaxation": {"space_group": "R-3m", "cell": {"a": 3.516, "c": 37.84}, "sites": [["Tl", "6c", 0, 0, 0.123], ["Tl", "6c", 0, 0, 0.29], ["O", "6c", 0, 0, 0.417]]}}, "values": {"volume_Å3_per_atom": 23.55, "density_g_per_cm3": 9.98, "formation_energy_eV_per_atom": -0.637, "band_gap_eV": 1.32, "least_direct_gap_eV": 1.4, "magnetic_order": "none"}, "measured": ["Measured at an unlisted temperature: a = 3.516 Å and c = 37.840 Å (Sabrowsky, Zeitschrift für anorganische und allgemeine Chemie 381, 266, 1971; COD 1528007). The relaxed volume is 4.6% larger. In the measured cell, the relaxed fractional coordinates put every atom within 0.07 Å of its measured place."], "notes_on_the_results": {"notes": ["Relaxed Tl₂O: space group R-3m, 6 atoms in the primitive cell, 23.55 Å³ per atom, 9.98 g/cm³", "Neighbours: Tl1 has 3 O at 2.53 Å [TlO₃ trigonal pyramid]. Tl2 has 3 O at 2.53 Å [TlO₃ trigonal pyramid]. O has 6 Tl at 2.53 Å [OTl₆ octahedron]. The shortest Tl–Tl distance is 3.53 Å.", "The strongest bonds, judged by their lengths, form layers, and the shortest contact between those is Tl–Tl at 4.08 Å.", "Formation energy: −0.637 eV per atom, from hcp Tl (space group P6_3/mmc) and O₂ molecules.", "Magnetism: no moments.", "r²SCAN had relaxed the crystal to 23.82 Å³ per atom.", "Band gap (r²SCANh): 1.32 eV, indirect, from a point near k = (0.06, 0.42, 0.83) to a point near k = (0.49, 0, 0.21). At their nearest, the two edges' k-points lie 0.22 Å⁻¹ apart. The least direct gap is 1.40 eV, at a point near k = (0, 0.46, 0.47). Spin–orbit coupling, which is left out, may narrow this gap. In our tests on 202 insulators with thallium, pooled over methods from PBE and r²SCAN to hybrids and G₀W₀, it took 0.15 eV off the gap in the median, and up to 1.0. On this structure r²SCAN's gap is 0.92 eV, and its least direct gap is 1.01 eV. Here k is in the reciprocal axes of the conventional cell."]}, "run_times": {"this_calculation": ["r²SCAN single point, 3 runs (6 atoms): from 7 s (49 k-points) to 12 s (392 k-points) on 4 vCPUs (AMD EPYC), summing to 28 s.", "r²SCAN relaxation, 2 runs (6 atoms): 8 s (289 k-points, 4 steps) and 22 s (128 k-points, 6 steps) on 4 vCPUs (AMD EPYC).", "r²SCANh relaxation (6 atoms, 49 k-points, 7 steps): 24 s on 16 vCPUs (Intel Xeon).", "r²SCAN single point with band energies, 6 runs (6 atoms, 196 k-points): from 6 s (bands at 15 k-points) to 10 s (bands at 35 k-points) on 4 vCPUs (AMD EPYC), summing to 47 s.", "r²SCANh single point (6 atoms, 128 k-points): 9 s on 16 vCPUs (Intel Xeon).", "r²SCANh single point with band energies (6 atoms, 128 k-points, bands at 4 k-points): 12 s on 16 vCPUs (Intel Xeon).", "Together these used 19 vCPU-minutes."]}}